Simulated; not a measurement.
{"formula": "Y4CTe2", "space_group": "C2/m", "property": "magnetic ground state among collinear orders", "method": {"name": "r²SCAN+rVV10", "program": "dft", "known_error": "On metals with no moment on V to Ni or in an f shell in our tests, it told rightly whether a magnet has a net moment or is an antiferromagnet in 4 of 7, gave moments to 7 of 18 that have no magnetic order, and made weak magnets' moments several times too large. Its competing phases and elements may have used any of our builds. Put on one zero, their energies agreed within 0.13 meV per atom in nine of ten, but about one magnetic run in fifty ended in another state."}, "notes": ["The moments are spins alone, and a site's is that within a sphere whose radius is about 0.4 of its atom's shortest bond.", "A label such as Y1 counts that element's sites, in the structure's order.", "The values leave out spin–orbit coupling."], "caution": "Some of these results are doubtful; see the notes after them.", "values": {"magnetic_order": "antiferromagnetic", "kind_of_order_is_decided_in_this_method": true, "net_moment_μB_per_formula_unit": 0.0, "site_moments_μB": {"Y1": [0.04, -0.04], "Y2": [0.08, -0.08]}, "list_of_orders": [{"order": "the ground state's order (spins opposed in all of the Y2–Y2 pairs at 3.13 Å, none at 3.71 Å and none at 6.86 Å)", "energy_meV_per_magnetic_atom": -18.6}, {"order": "spins opposed in all of the Y2–Y2 pairs at 3.13 Å, none at 3.71 Å and all at 6.86 Å", "energy_meV_per_magnetic_atom": -11.9}, {"order": "spins opposed in all of the Y2–Y2 pairs at 3.13 Å, all of the Y1–Y2 pairs at 3.57 Å, all of the Y2–Y2 pairs at 3.71 Å, all of the Y1–Y1 pairs at 3.79 Å, none of the Y1–Y2 pairs at 5.90 Å, none at 6.04 Å, all at 6.10 Å and all of the Y2–Y2 pairs at 6.86 Å", "energy_meV_per_magnetic_atom": -3.4}, {"order": "spins opposed in none of the Y2–Y2 pairs at 3.13 Å, none of the Y1–Y2 pairs at 3.57 Å, all of the Y2–Y2 pairs at 3.71 Å, none of the Y1–Y1 pairs at 3.79 Å, none of the Y1–Y2 pairs at 5.90 Å, all at 6.04 Å, all at 6.10 Å and all of the Y2–Y2 pairs at 6.86 Å", "energy_meV_per_magnetic_atom": -3.0}, {"order": "parallel spins", "energy_meV_per_magnetic_atom": 0}]}, "structure": {"cell": {"a": 12.153, "b": 3.89, "c": 8.199, "beta": 116.47}, "sites": [["Y", "4i", 0.061, 0, 0.3267], ["Y", "4i", 0.3588, 0, 0.9473], ["C", "2a", 0, 0, 0], ["Te", "4i", 0.3425, 0, 0.3195]], "relaxed_in": "r²SCAN+rVV10", "starting_structure": "a calculated one from the Alexandria database"}, "ground_state": {"method": "r²SCAN+rVV10", "program": "dft", "energy_above_hull_meV_per_atom": 22}, "notes_on_the_results": {"notes": ["By their coarse meshes of k-points, the list's energies can be several meV off.", "Spins are opposed in all of the Y2–Y2 pairs at 3.14 Å and in none at 3.68 Å. Each spin is spread over several atoms or lies between them. The spin density's absolute value adds up to 1.30 μB per formula unit, and the moments within atomic spheres, without their signs, to 0.25. The state that counts as parallel spins has a net moment of 0.57 μB per formula unit. DFT often gives a metal weak moments that the real one lacks, so this one's may not be real.", "This is the lowest state found from 17 collinear starts. The list's distances and energies, per magnetic atom, are from rougher runs with fewer k-points, on the structure relaxed from parallel spins. With the two compared states relaxed and with the full k-points, this state lies 19.3 meV per magnetic atom below parallel spins. Most of the moment lies outside the spheres of the atoms that count as magnetic, so these energies aren't couplings between those atoms' spins. The list leaves out the starts that lost their opposed spins, or that were compared only on other k-points, and some higher states. The atoms that count as magnetic here are half of the Y."]}}